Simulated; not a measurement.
{"formula": "EuReO4", "space_group": "Cmcm", "property": "orbital make-up of the electronic states", "method": {"name": "r²SCAN, with Löwdin's projections of the states", "program": "our DFT code", "known_error": "In our tests on 61 crystals, our DFT code and VASP agreed within 0.05 eV on a centre and 1 point on a share nine times in ten, but another choice of orbitals often changes a share by 10 to 60% of itself, and typically moves a centre by 0.1 eV, or by 0.3 for an early metal's d and 0.7 for a metal's p."}, "notes": ["Our DFT code projects the states on free atoms' orbitals, made orthogonal by Löwdin's method, and our own script averages over energy, so counts and shares are approximate.", "A shell's centre is the mean energy of the middle 80% of its filled states, over all its element's atoms, and its marks are the means around their 10% and 90% points. Its count includes its share of the bonds, so a formally empty shell has one too.", "What a shell has below the lowest energy that is counted, as in the 2s bands of N, O and F, is left out, so its count can be short.", "Energies are from the Fermi level, and states are counted down to −12 eV. A shell may have gaps between its marks, so its centre is a mean and needn't be a level. Weight in a distant band can pull a mark far out, and the centre too.", "Densities of states are of both spins, and are converged to about 5%, except beside narrow peaks and in dips. Those at the Fermi level are averaged over about 0.1 eV, so beside a steep edge they take in its tail.", "The rest of the states lies in shells that aren't named, such as most elements' outer s, or in no orbital, as between the atoms. Most metals' empty p shells aren't projected on, so their neighbours' counts and shares take in part of that weight.", "The d shell of Eu is wide enough to take in part of the neighbours' states, so its weight in the filled states and at the Fermi level can be too high.", "These states are calculated without spin–orbit coupling, which would split Eu 4f and Re 5d.", "The remaining notes are on the crystal's structure and ground state.", "r²SCAN puts Eu's filled 4f levels too high, which narrows the gap of a compound of divalent Eu or closes it, and its volume can be 5% too small. It also binds trivalent Eu too weakly, by about 0.6 eV for each Eu atom beyond its usual error, in our test against measurement.", "Without a U, r²SCAN can turn an insulating oxide or halide with moments into a metal.", "r²SCAN can choose the wrong magnetic order in a metal."], "caution": "The crystal's structure or ground state is in some doubt; see the notes after the results.", "values": {"filled_shells": {"Eu 5d": {"electrons_per_atom": 0.9, "centre_eV": -4.93, "lower_mark_eV": -7.1, "upper_mark_eV": -2.6}, "Eu 4f": {"electrons_per_atom": 6.6, "centre_eV": -0.82, "lower_mark_eV": -1.4, "upper_mark_eV": -0.4}, "Re 5d": {"electrons_per_atom": 4.3, "centre_eV": -5.63, "lower_mark_eV": -8.8, "upper_mark_eV": -0.5}, "O 2p": {"electrons_per_atom": 4.8, "centre_eV": -4.96, "lower_mark_eV": -8.1, "upper_mark_eV": -3.0}}, "states_at_the_fermi_level_per_eV_per_atom": 0.82, "mean_states_per_eV_per_atom_in_ranges_from_the_fermi_level": {"−1.5 to 0 eV": 0.89, "−0.3 to 0 eV": 0.5, "0 to 0.3 eV": 0.4, "0 to 1.5 eV": 0.43}, "shares_at_the_fermi_level_percent": {"Eu 4f": 71, "Re 5d": 15, "O 2p": 11, "Eu 5d": 1, "the rest": 2}, "states_at_the_fermi_level_per_eV_per_atom_of_its_element": {"Eu 5d": 0.051, "Eu 4f": 3.51, "Re 5d": 0.76, "O 2p": 0.13}}, "structure": {"cell": {"a": 3.818, "b": 15.177, "c": 5.534}, "sites": [["Eu", "4c", 0, 0.3114, 0.25], ["Re", "4c", 0, 0.084, 0.25], ["O", "4a", 0, 0, 0], ["O", "4c", 0, 0.5863, 0.25], ["O", "8f", 0, 0.1783, 0.0117]], "relaxed_in": "r²SCAN", "starting_structure": "a guess, made by putting other elements into another crystal's structure, and relaxing or resizing it with learned potentials"}, "ground_state": {"method": "r²SCAN", "program": "our DFT code", "energy_above_hull_meV_per_atom": 0, "magnetic_order": "antiferromagnetic", "kind_of_order_is_decided_in_this_method": false}, "notes_on_the_results": {"notes": ["Within 1.5 eV of the Fermi level the density of states, per eV and atom and averaged over about 0.1 eV, is highest (2.23) at −0.65 eV. It stays above half of that from −0.78 to −0.53 eV. Within 1.5 eV of the Fermi level it is lowest (0.027) at the lower end of that range.", "The remaining notes are on the crystal's structure and ground state.", "Its Eu has a moment of about 6 μB, which marks it as trivalent, or nearly so. The real trivalent ion has no moment in its ground state, since its orbital moment, which is left out here, cancels its spin. r²SCAN also puts its one empty majority-spin 4f level at or just above the Fermi level, which closes any real gap or makes it far too narrow.", "The magnetic order is undecided, since the lowest states are too close to rank with confidence."]}, "run_times": {"this_property": ["Our DFT code, r²SCAN single point with density of states, 2 runs (24 atoms, 1,020-point k-mesh for the density of states, spin-polarised): 68 s (189 k-points) and 3.1 min (560 k-points) on 16 vCPUs (AMD EPYC)."]}}